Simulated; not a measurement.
{"material": "amorphous SiO₂/largely crystalline HfO₂ with an oxide layer of 75% Ta and 25% Cs", "family": "dipole layers between amorphous silica and largely crystalline hafnia", "design": {"dopant": "Ta", "codopant": "Cs", "share": 25}, "added_cations_1e14_per_cm2": {"Cs": 1.81, "Ta": 5.44}, "method": "Learned potentials made this structure. NEP89 quenched the two films, and PET-MAD relaxed them, and then, with every mass set to 25 u, melted the middle of the stack at 5000 K, held it at 3200 K for 4.5 ps, cooled it to 1400 K in 9 ps and then to 100 K, and relaxed it. r²SCAN at 500 eV (PAW, Γ point, dipole correction) then relaxed it for up to 12 steps, towards 0.12 eV/Å. Atoms tagged 0 stayed where the potentials put them, and those tagged 2 moved as one body. The undoped stacks' and crystalline oxides' values were calculated beforehand in the DFT code, with the same PAW files. A threshold shift is the vacuum step of a blank, which is the same stack with a layer of HfO₂, less this stack's.", "check_against_measurements": "This method missed its check: for six elements, differences between mean shifts were 0.32 V off, where 0.25 was allowed and predicting no change gives 0.44. That supports a large change's direction, and not its size. The other quantities are unchecked. No measured shift was compared for Cs.", "limits": "There is no silicon channel, gate metal or fixed charge, and the layer was put at the interface by hand. The potentials have no explicit long-range electrostatics. PET-MAD's energies favour large dipoles more than r²SCAN's do, so it probably exaggerates differences between layers. The slab's free faces can set its gap. The melt's height is fixed by an assumed volume for each oxide, which the added thickness mostly repeats.", "note": "This is one small glass. Its step scatters from glass to glass by 0.6 to 1.2 V, depending on the layer, so only the mean of many is a prediction. A state's shares are as the DFT code divides it among the atoms, and another division would give other shares.", "zero_of_the_shifts": "The blank only adds HfO₂ to HfO₂, which should shift nothing, yet its vacuum step lies 0.26 ± 0.05 V from that of the stack with no layer, for an unknown cause. So the zero of these shifts is unsure by about that much, and those from the blank were mostly more negative than the measured ones.", "threshold_shift_of_all_cells_V": {"mean": -0.837, "standard_error": 0.093, "cells": 128, "mean_from_the_stack_with_no_layer": -0.572}, "r2SCAN": {"vacuum_step_hafnia_less_silica_eV": -2.254, "slab_gap_eV": 2.161, "highest_filled_state_shares": {"Si": 0.05, "O": 0.93, "Hf": 0.0, "Ta": 0.0, "Cs": 0.02}, "lowest_empty_state_shares": {"Si": 0.0, "O": 0.4, "Hf": 0.47, "Ta": 0.13, "Cs": 0.0}, "threshold_shift_V": 1.633, "largest_force_left_eV_per_angstrom": 0.298, "dopants": {"Cs": {"effective_coordination_number": 7.58, "oxygen_bond_angstrom": 3.251, "share_of_its_oxygens_on_Si": 0.61, "share_of_its_oxygens_on_Hf": 0.17}, "Ta": {"effective_coordination_number": 5.14, "oxygen_bond_angstrom": 1.956, "share_of_its_oxygens_on_Si": 0.3, "share_of_its_oxygens_on_Hf": 0.39}}, "Si_O_Si_bridges": 44, "oxygens_on_one_Si": 8, "O_O_bonds": 0}, "structure_from_the_learned_potentials": {"cell_angstrom": [10.5, 10.5, 30.0], "elements": "Si O O Si Si O O O O Si O O O Si O Si O Si O O O O Si O Si Si Si Si O O Si O O O Si Si Si Si O O O O Si O O O Si O O O O O O O O Si O O O O O O O O O Si O Si O Si O Si O O O Hf O O Hf O Hf Hf Hf O O Hf Hf O Hf O O O Hf O Hf O O O O O Hf Hf O O Hf O Hf O O O O O O Hf Hf O O Hf O O O O O Hf O Hf O O O Hf O Hf O O O Hf Hf O O Hf O O O O O Ta O O O O O Cs O Ta Ta O O Ta O O O Ta O Ta O Cs O O", "tags": "011110101110101011011100011100110011010010000101001111111101111000100001212211212121211222211211112122212211112111122122121122222212211212112121111111111111111111111111", "positions_angstrom": [[6.169, 8.598, 8.467], [8.228, 9.027, 14.476], [9.689, 3.156, 9.671], [10.062, 9.893, 10.762], [7.902, 5.954, 11.691], [3.147, 6.063, 6.707], [3.274, 6.026, 11.036], [7.966, 6.501, 5.964], [5.475, 8.253, 9.88], [8.04, 8.769, 12.868], [9.18, 5.023, 11.542], [3.481, 0.656, 8.127], [6.701, 4.931, 12.091], [1.668, 5.991, 7.398], [3.866, 9.448, 11.441], [1.436, 3.488, 6.098], [8.887, 4.243, 17.538], [2.479, 10.249, 11.797], [7.749, 8.847, 8.658], [2.212, 3.931, 17.789], [5.038, 1.17, 10.144], [1.158, 10.161, 10.859], [9.06, 3.06, 6.444], [9.16, 4.525, 7.088], [2.323, 1.757, 8.315], [10.274, 3.877, 11.039], [5.487, 4.053, 12.712], [1.756, 6.233, 10.467], [2.502, 4.258, 5.085], [5.231, 5.897, 5.307], [8.659, 7.741, 9.373], [7.722, 6.85, 10.36], [0.892, 1.212, 8.836], [1.892, 6.64, 8.877], [5.299, 8.681, 11.427], [2.484, 4.301, 16.23], [6.396, 6.218, 6.451], [1.485, 7.892, 13.066], [6.425, 4.864, 7.388], [9.197, 1.808, 7.477], [8.088, 7.115, 12.838], [5.918, 7.503, 7.307], [6.14, 3.351, 6.812], [2.119, 2.193, 6.762], [5.834, 2.175, 7.881], [2.974, 2.694, 9.526], [3.899, 4.96, 5.735], [5.135, 7.352, 12.341], [10.445, 3.09, 5.504], [4.702, 3.563, 6.062], [2.79, 7.008, 13.477], [2.968, 1.291, 11.835], [0.976, 4.854, 10.504], [0.114, 2.908, 12.207], [6.653, 9.31, 12.137], [3.879, 2.134, 10.786], [4.699, 3.275, 11.556], [9.27, 0.558, 9.95], [7.493, 2.953, 5.929], [4.421, 5.105, 13.327], [0.531, 7.652, 14.344], [9.925, 8.497, 9.962], [8.801, 9.572, 17.361], [9.209, 6.753, 8.295], [0.376, 6.528, 6.477], [5.028, 0.92, 8.546], [9.293, 9.555, 12.174], [9.854, 1.72, 8.96], [5.696, 10.062, 8.046], [9.309, 6.097, 6.847], [1.32, 4.409, 7.458], [3.874, 6.363, 12.494], [7.356, 10.066, 23.097], [9.107, 0.872, 20.935], [2.102, 2.33, 24.863], [5.606, 3.701, 23.387], [5.604, 6.064, 21.141], [2.143, 6.175, 21.137], [3.858, 6.285, 24.49], [7.251, 8.94, 19.352], [2.106, 3.7, 23.39], [5.846, 10.358, 18.824], [9.105, 8.952, 23.39], [9.708, 1.892, 16.918], [5.608, 5.14, 24.913], [7.441, 2.063, 20.847], [0.338, 7.244, 20.803], [7.354, 7.54, 22.906], [0.358, 6.287, 24.49], [0.353, 7.539, 22.906], [9.106, 7.581, 24.863], [5.468, 8.583, 21.204], [2.197, 4.676, 19.713], [5.607, 10.39, 24.913], [9.057, 4.838, 19.536], [0.342, 0.682, 19.027], [9.048, 6.254, 21.003], [9.178, 3.481, 21.185], [2.103, 7.58, 24.865], [2.065, 0.9, 20.906], [2.105, 8.951, 23.391], [7.357, 6.286, 24.489], [3.85, 7.539, 22.907], [2.302, 0.877, 17.357], [0.356, 1.037, 24.488], [0.356, 10.064, 23.099], [1.936, 9.889, 19.379], [2.355, 8.487, 17.861], [3.943, 3.28, 19.548], [1.32, 3.214, 15.768], [0.352, 2.288, 22.903], [7.293, 1.951, 15.829], [5.077, 9.231, 17.315], [0.35, 1.992, 20.82], [7.26, 7.425, 20.769], [9.106, 10.39, 24.913], [3.849, 2.288, 22.904], [5.597, 4.667, 19.674], [0.357, 4.816, 23.1], [2.106, 10.389, 24.914], [6.159, 3.695, 17.179], [5.603, 2.331, 24.859], [0.215, 8.659, 19.376], [3.912, 7.241, 20.878], [2.108, 5.138, 24.915], [3.856, 1.037, 24.488], [9.103, 2.331, 24.859], [3.856, 4.815, 23.1], [5.603, 7.581, 24.861], [9.106, 3.702, 23.387], [7.264, 5.956, 19.242], [7.356, 1.038, 24.486], [3.855, 10.064, 23.1], [0.386, 3.172, 19.157], [2.245, 8.682, 21.041], [5.605, 8.952, 23.389], [3.936, 1.78, 20.808], [7.351, 2.291, 22.903], [7.363, 3.429, 19.371], [9.095, 9.894, 19.427], [9.107, 5.14, 24.913], [9.022, 8.722, 21.232], [7.357, 4.817, 23.098], [3.93, 3.777, 15.776], [1.119, 7.317, 11.567], [7.867, 2.675, 17.486], [5.726, 3.399, 21.305], [3.908, 5.878, 19.262], [1.905, 9.469, 13.097], [0.722, 9.671, 15.922], [5.165, 1.239, 17.374], [9.416, 4.115, 14.398], [3.888, 0.042, 19.418], [3.782, 10.358, 16.5], [9.586, 8.875, 15.883], [0.414, 5.738, 19.355], [1.969, 3.429, 21.276], [1.734, 7.791, 16.208], [10.356, 7.351, 16.703], [2.308, 5.923, 16.093], [5.931, 3.149, 13.976], [5.41, 2.506, 15.749], [7.652, 1.064, 18.76], [0.911, 2.255, 17.469], [5.809, 0.898, 20.685], [5.769, 6.733, 15.812], [3.196, 8.857, 15.459], [4.328, 0.957, 15.085]]}, "structure_after_r2SCAN": {"cell_angstrom": [10.5, 10.5, 30.0], "elements": "Si O O Si Si O O O O Si O O O Si O Si O Si O O O O Si O Si Si Si Si O O Si O O O Si Si Si Si O O O O Si O O O Si O O O O O O O O Si O O O O O O O O O Si O Si O Si O Si O O O Hf O O Hf O Hf Hf Hf O O Hf Hf O Hf O O O Hf O Hf O O O O O Hf Hf O O Hf O Hf O O O O O O Hf Hf O O Hf O O O O O Hf O Hf O O O Hf O Hf O O O Hf Hf O O Hf O O O O O Ta O O O O O Cs O Ta Ta O O Ta O O O Ta O Ta O Cs O O", "tags": "011110101110101011011100011100110011010010000101001111111101111000100001212211212121211222211211112122212211112111122122121122222212211212112121111111111111111111111111", "positions_angstrom": [[6.169, 8.598, 8.467], [7.848, 9.136, 14.427], [9.656, 3.16, 9.664], [9.986, 9.887, 10.793], [7.883, 5.877, 11.785], [3.147, 6.063, 6.707], [3.236, 5.974, 11.042], [7.966, 6.501, 5.964], [5.438, 8.2, 9.836], [7.923, 8.8, 12.82], [9.115, 4.868, 11.692], [3.481, 0.656, 8.127], [6.69, 4.872, 12.351], [1.668, 5.991, 7.398], [3.789, 9.4, 11.365], [1.436, 3.488, 6.098], [8.248, 4.125, 17.729], [2.441, 10.266, 11.753], [7.749, 8.847, 8.658], [1.55, 4.101, 17.844], [5.038, 1.178, 10.144], [1.084, 10.153, 10.864], [9.06, 3.06, 6.444], [9.16, 4.525, 7.088], [2.323, 1.757, 8.315], [10.277, 3.863, 11.04], [5.372, 4.016, 12.818], [1.735, 6.258, 10.46], [2.502, 4.258, 5.085], [5.231, 5.897, 5.307], [8.59, 7.67, 9.404], [7.696, 6.684, 10.367], [0.892, 1.212, 8.836], [1.892, 6.64, 8.877], [5.232, 8.653, 11.363], [1.872, 4.401, 16.275], [6.396, 6.218, 6.451], [1.549, 7.954, 13.034], [6.425, 4.864, 7.388], [9.197, 1.808, 7.477], [8.087, 7.167, 12.797], [5.918, 7.503, 7.307], [6.14, 3.351, 6.812], [2.119, 2.193, 6.762], [5.834, 2.175, 7.881], [2.979, 2.713, 9.509], [3.899, 4.96, 5.735], [5.14, 7.312, 12.266], [10.445, 3.09, 5.504], [4.702, 3.563, 6.062], [2.857, 7.107, 13.468], [2.974, 1.287, 11.795], [0.857, 4.951, 10.495], [0.259, 2.797, 12.054], [6.581, 9.327, 12.02], [3.881, 2.158, 10.769], [4.706, 3.301, 11.54], [9.242, 0.545, 9.931], [7.493, 2.953, 5.929], [4.324, 5.114, 13.359], [0.523, 7.694, 14.249], [9.79, 8.431, 10.123], [8.145, 9.572, 17.572], [9.209, 6.753, 8.295], [0.376, 6.528, 6.477], [5.028, 0.92, 8.546], [9.19, 9.677, 12.24], [9.854, 1.72, 8.96], [5.696, 10.062, 8.046], [9.309, 6.097, 6.847], [1.32, 4.409, 7.458], [3.86, 6.361, 12.47], [6.662, 9.99, 23.259], [8.383, 0.817, 21.16], [1.408, 2.254, 25.025], [4.912, 3.625, 23.55], [4.914, 6.004, 21.313], [1.451, 6.093, 21.287], [3.164, 6.209, 24.652], [6.576, 8.88, 19.552], [1.412, 3.624, 23.552], [5.171, 10.305, 19.028], [8.411, 8.876, 23.552], [9.052, 1.824, 17.05], [4.915, 5.064, 25.076], [6.735, 2.003, 21.002], [-0.364, 7.155, 20.964], [6.66, 7.464, 23.068], [-0.336, 6.211, 24.652], [-0.341, 7.463, 23.068], [8.412, 7.505, 25.025], [4.764, 8.531, 21.363], [1.496, 4.616, 19.842], [4.914, 10.314, 25.075], [8.325, 4.783, 19.686], [-0.398, 0.582, 19.31], [8.329, 6.188, 21.17], [8.492, 3.414, 21.309], [1.409, 7.504, 25.027], [1.384, 0.832, 21.11], [1.411, 8.875, 23.554], [6.664, 6.21, 24.652], [3.157, 7.463, 23.069], [1.56, 1.08, 17.472], [-0.338, 0.961, 24.65], [-0.338, 9.988, 23.262], [1.202, 9.846, 19.576], [1.652, 8.884, 17.785], [3.238, 3.248, 19.659], [0.624, 3.396, 15.813], [-0.342, 2.212, 23.066], [6.597, 1.734, 16.026], [4.4, 9.13, 17.593], [-0.334, 1.925, 20.964], [6.567, 7.357, 20.931], [8.412, 10.314, 25.076], [3.155, 2.212, 23.066], [4.891, 4.619, 19.837], [-0.336, 4.74, 23.263], [1.413, 10.313, 25.076], [5.522, 3.593, 17.268], [4.909, 2.255, 25.021], [-0.46, 8.535, 19.511], [3.217, 7.176, 21.044], [1.415, 5.062, 25.077], [3.162, 0.961, 24.65], [8.409, 2.255, 25.021], [3.162, 4.739, 23.262], [4.91, 7.505, 25.024], [8.412, 3.626, 23.55], [6.556, 5.908, 19.391], [6.663, 0.962, 24.648], [3.161, 9.988, 23.262], [-0.133, 3.109, 19.301], [1.558, 8.606, 21.197], [4.911, 8.876, 23.551], [3.206, 1.77, 20.952], [6.657, 2.215, 23.065], [6.636, 3.372, 19.523], [8.432, 9.832, 19.64], [8.413, 5.064, 25.076], [8.365, 8.644, 21.408], [6.663, 4.741, 23.26], [3.297, 3.78, 15.838], [1.179, 7.386, 11.548], [7.176, 2.572, 17.63], [5.001, 3.342, 21.463], [3.224, 5.854, 19.42], [1.904, 9.537, 13.091], [0.038, 9.793, 15.836], [4.508, 1.162, 17.568], [8.867, 2.121, 13.809], [3.143, 0.057, 19.467], [3.071, 10.301, 16.878], [8.924, 9.019, 16.035], [-0.312, 5.664, 19.53], [1.318, 3.351, 21.436], [1.144, 7.87, 16.069], [9.749, 7.418, 16.533], [1.803, 6.039, 16.139], [5.486, 3.023, 14.1], [4.742, 2.41, 15.82], [6.979, 1.007, 18.963], [0.246, 2.419, 17.472], [5.073, 0.854, 20.857], [5.11, 6.668, 16.009], [2.685, 8.911, 15.569], [3.593, 0.937, 15.363]]}, "run_times": ["melt and quench of 2 cells with the learned potential PET-MAD, 64 runs (168 atoms): 2,110 to 6,771 s each on 4 vCPUs (AMD EPYC, Intel Xeon).", "r²SCAN relaxation, 128 runs (168 atoms): 144 to 1,174 s each on 16 vCPUs (AMD EPYC, Intel Xeon).", "HSE06 single point, 4 runs (168 atoms): 467 to 1,101 s each on 16 vCPUs (AMD EPYC)."]}